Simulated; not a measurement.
{"property": "formation energy and charge levels of a defect in a 2D semiconductor or insulator", "host": "monolayer SnS₂ (1T)", "formula": "SnS2", "defect": "an interstitial of Nb inside the layer", "symbol": "Nb_i", "series": ["Interstitials in monolayer SnS₂, with what is put in changing", "Monolayers with Nb as an interstitial, with the host changing"], "method": "Plane-wave PAW DFT in our DFT code, on a free-standing monolayer that repeats only in its plane, with no symmetry and no vibrations. r²SCAN+rVV10 made 67 rough relaxations in a cell of 36 sites at one k-point, from different sites, remade bonds, random moves and net spins, and from the lowest neutral shapes among 120 relaxations in a learned potential. The search had no starts from the learned potential PET-MAD. In 3,051 other cases its starts gave a neutral form over 0.1 eV (4% of a typical gap) below the other first starts' in 1.0%, and such a form of another defect in 2.4%. That test covered only neutral states. r²SCAN+rVV10 relaxed the lowest few at each charge in the main cell of 108 sites at Γ, and HSE06, which has no dispersion here, relaxed the lowest few of those, and each charge's shape at the next. r²SCAN+rVV10 also tried HSE06's lowest. rev-vdW-DF2 relaxed only r²SCAN+rVV10's lowest, or failing that HSE06's. Each of these three functionals has its own lattice, which is held. Forces were brought under 0.025 eV/Å. The charges from −2 to +2 were tried. The screened hybrid is a single point on HSE06's structure. It is r²SCAN with a share of exact exchange that follows the sheet's calculated screening, from 13% at short range to 100% at long range. Spin–orbit coupling is only in the values that name it, which are single points with any moment along the normal. Each listed charge's lowest state in the main cell was tested by our DFT code's search for lower electronic states. A charged cell is corrected to a lone defect by our own form of the dielectric-slab correction (after Komsa and others, Phys. Rev. X 4, 031044), with r²SCAN+rVV10's static polarisabilities and the far atoms' potentials.", "lab_check_and_known_error": "This kind missed its lab check for levels, sites and ionisation energies, and passed it for the type of doping. The levels were measured by tunnelling in Mo and W dichalcogenides on substrates, while these sheets are free, and are themselves uncertain by 0.1 to 0.35 eV. With spin–orbit shifts added, HSE06's one-electron levels missed 21 measured depths by 0.30 eV on average (14% of the gap, against a mark of 10%), mostly by being shallower, and ordered 87% of clearly different pairs rightly. Its charge transition levels missed 12 by 0.29 eV (15%), the screened hybrid's by 0.27 (14%), and both ordered only 55% rightly. HSE06 had the measured type of doping in 24 of 26 cases, and the site, shape or spin in 10 of 14, some of them measured on thicker crystals, and two hosts' ionisation energies missed by 3% on average. Before doubtful measurements were set aside those were 25 of 29, 10 of 15 and, for three hosts, 6%. No formation energy was checked against a measurement. In r²SCAN+rVV10, and mostly in Mo and W dichalcogenides, a cell about twice as large moved formation energies and levels by 0.02 eV on average (under 1% of the mean energy or gap), though a shallow carrier's can move by 0.2. In that functional VASP repeated 49 formation energies to 0.02 eV on average (0.7% of their mean size), and 99 levels to under 0.01 eV (0.3% of the gap). In 59 cases from across this kind, a search with three times the starts found an HSE06 state that was over 0.1 eV lower (4% of a typical gap) at 10 of 195 charges, by up to 0.85 eV, though at none in a Mo or W dichalcogenide.", "definitions": "A defect counts as named while its guests stay near their sites and no other atom leaves its own by most of a bond. Other defects of the same atoms, such as swaps, weren't searched in full. Charge transition levels are thermodynamic, between the lowest shapes and spins found at each charge, and include the weakly screened energy of charging a sheet in vacuum. Of the band gaps, only the screened hybrid's and G₀W₀'s have that energy too, so a level just beyond another method's edge (a negative depth) can be inside a free sheet's gap. The screened hybrid's depths can be a few tenths of an eV too large, as its gap is mostly wider than G₀W₀'s and lacks spin–orbit coupling. A substrate or a dielectric would narrow the gap, and make donors and acceptors shallower. A carrier spreads over the cell if its mean weight on the outer half of the atoms is over 60% of that on all. A charge that is only such a carrier isn't counted, and a method that doesn't hold a charge has no value for its levels. A defect that is positive at mid-gap acts as a donor, and one that is negative as an acceptor, while a neutral one may still be a deep trap. There two charges are given where a level lies within 0.1 eV, and a neutral defect's spread carrier counts as given up. The screening length is 2π times the in-plane polarisability. One-electron levels are Kohn–Sham eigenvalues above that method's valence band, aligned by the far atoms with no charge correction. They're among the ten bands on either side of the last filled one, less those that spread over the cell. Without spin or spin–orbit coupling each holds two electrons. HSE06's solid reservoirs have r²SCAN+rVV10's cells, which are scaled to its own minimum unless they hold layers, chains or molecules. In a limit that is rich in one of the host's elements, the monolayer sets the other's, and no further compound is considered. A method in which the monolayer is unstable against its elements has no such limits. Heights count from the bent sheet, and nearest atoms are in Å from the defect's middle, with z along the normal. Moments are Hirshfeld's. A small v is a vacancy.", "notes": ["In HSE06 and r²SCAN+rVV10 neutral Nb_i is metastable, since the same atoms are lower as another defect, which is described at the end. No barrier between them was calculated, and no other neutral value is of that form.", "At the charge -2, r²SCAN+rVV10 didn't hold a further electron at the defect.", "The charge +3 wasn't tried, and may be stable too."], "host_values": {"lattice_constants_Å": {"HSE06": [3.66], "r²SCAN+rVV10": [3.655], "rev-vdW-DF2": [3.683]}, "bonds_in_HSE06_Å": {"Sn–S": [2.56]}, "band_gap_eV": {"HSE06": 2.52, "screened hybrid": 3.58, "r²SCAN+rVV10": 1.95, "rev-vdW-DF2": 1.48, "r²SCAN+rVV10 with spin–orbit coupling": 1.96, "G₀W₀ from r²SCAN, on HSE06's structure": 3.38}, "valence_band_from_the_vacuum_eV": {"HSE06": -7.44, "screened hybrid": -8.03, "r²SCAN+rVV10": -7.11, "rev-vdW-DF2": -6.95, "r²SCAN+rVV10 with spin–orbit coupling": -7.11}, "static_screening_length_in_r²SCAN+rVV10_Å": 46.2, "carriers_trapped_by_the_perfect_sheet": {"about": "In the same cells and methods, the sheet with no defect was searched for a pair of holes or of electrons that traps itself, from joined atoms and broken bonds, and in HSE06 for a single carrier, from a few distortions. A positive depth means that they are lower trapped than in the band, and a negative one that the state is metastable. No barrier to trapping was calculated, and none of this was checked against a measurement.", "states": [{"carriers": "two holes", "structure_in_HSE06": "Of the host's atoms, these have drawn together: S–S from 3.66 to 2.11 Å. Of the host's atoms, these have drawn apart: S–Sn from 2.56 to 3.73 Å and S–Sn from 2.56 to 3.74 Å. The sheet bends by 0.2 Å across the cell.", "transition": "(+2/0)", "above_the_valence_band_eV": {"HSE06": 0.08, "screened hybrid": 0.51, "r²SCAN+rVV10": -0.37}}]}, "formation_energy_eV_per_formula_unit": {"HSE06": -1.36, "r²SCAN+rVV10": -1.38, "rev-vdW-DF2": -1.11}}, "formation_energy_when_neutral_eV": {"caution": "Some of these results are doubtful; see the notes after them.", "from bcc Nb": {"HSE06": 0.74, "r²SCAN+rVV10": 1.05, "rev-vdW-DF2": 0.57}, "notes_on_the_results": {"caution": ["At the charge 0 the same atoms were 1.9 eV lower as another defect, in HSE06, which isn't counted."]}}, "energy_released_as_the_free_neutral_atom_joins_the_sheet_eV": {"HSE06": 5.41, "r²SCAN+rVV10": 5.71, "rev-vdW-DF2": 6.77}, "charge_with_the_Fermi_level_at_mid_gap": {"HSE06": "+1", "screened hybrid": "+1", "r²SCAN+rVV10": "+1", "rev-vdW-DF2": "+1"}, "charges_stable_within_the_gap": {"HSE06": [2, 1, 0], "screened hybrid": [2, 1, 0, -1]}, "charge_transition_levels": [{"transition": "(+2/+1)", "from_the_vacuum_eV": {"HSE06": -7.09, "screened hybrid": -7.14, "r²SCAN+rVV10": -7.08, "rev-vdW-DF2": -7.17, "r²SCAN+rVV10 with spin–orbit coupling": -7.08}, "above_the_valence_band_eV": {"HSE06": 0.36, "screened hybrid": 0.88, "r²SCAN+rVV10": 0.03, "rev-vdW-DF2": -0.22, "r²SCAN+rVV10 with spin–orbit coupling": 0.03}, "below_the_conduction_band_eV": {"HSE06": 2.17, "screened hybrid": 2.7, "r²SCAN+rVV10": 1.92, "rev-vdW-DF2": 1.7, "r²SCAN+rVV10 with spin–orbit coupling": 1.93}}, {"transition": "(+1/0)", "caution": "Some of these results are doubtful; see the notes after them.", "from_the_vacuum_eV": {"HSE06": -5.86, "screened hybrid": -5.93, "r²SCAN+rVV10": -5.84, "rev-vdW-DF2": -5.95, "r²SCAN+rVV10 with spin–orbit coupling": -5.84}, "above_the_valence_band_eV": {"HSE06": 1.58, "screened hybrid": 2.09, "r²SCAN+rVV10": 1.27, "rev-vdW-DF2": 0.99, "r²SCAN+rVV10 with spin–orbit coupling": 1.27}, "below_the_conduction_band_eV": {"HSE06": 0.95, "screened hybrid": 1.49, "r²SCAN+rVV10": 0.68, "rev-vdW-DF2": 0.49, "r²SCAN+rVV10 with spin–orbit coupling": 0.69}, "notes_on_the_results": {"caution": ["At the charge 0 the same atoms were 1.9 eV lower as another defect, in HSE06, which isn't counted."]}}, {"transition": "(0/-1)", "caution": "Some of these results are doubtful; see the notes after them.", "from_the_vacuum_eV": {"HSE06": -4.68, "screened hybrid": -4.66, "r²SCAN+rVV10": -4.91, "rev-vdW-DF2": -5.3, "r²SCAN+rVV10 with spin–orbit coupling": -4.9}, "above_the_valence_band_eV": {"HSE06": 2.76, "screened hybrid": 3.37, "r²SCAN+rVV10": 2.21, "rev-vdW-DF2": 1.65, "r²SCAN+rVV10 with spin–orbit coupling": 2.21}, "below_the_conduction_band_eV": {"HSE06": -0.24, "screened hybrid": 0.22, "r²SCAN+rVV10": -0.25, "rev-vdW-DF2": -0.16, "r²SCAN+rVV10 with spin–orbit coupling": -0.25}, "notes_on_the_results": {"caution": ["At the charge 0 the same atoms were 1.9 eV lower as another defect, in HSE06, which isn't counted. At the charge -1 the same atoms were 0.4 eV lower as another defect, in r²SCAN+rVV10's rough search, which isn't counted."]}}], "agreement_of_the_methods": "HSE06, r²SCAN+rVV10 and rev-vdW-DF2 agree on the sign of the formation energy from the elements, and span 0.48 eV, or 46% of the largest. HSE06, screened hybrid, r²SCAN+rVV10 and rev-vdW-DF2 agree on its charge at mid-gap. From the vacuum, the 4 functionals' (+2/+1) levels span 0.09 eV, or 4% of HSE06's gap. From the vacuum, the 4 functionals' (+1/0) levels span 0.11 eV, or 4% of HSE06's gap. From the vacuum, the 4 functionals' (0/-1) levels span 0.64 eV, or 25% of HSE06's gap.", "states": [{"charge": 2, "method": "HSE06", "net_spin_μB": 1, "structure": "One Nb lies 1.33 Å from the sheet's middle plane, in line with a site of S on the sheet's far side along the normal, with 4 S at 2.28, 2.32, 2.38 and 2.65 Å and 3 Sn at 2.72, 2.88 and 3.08 Å. Of the host's atoms, these have drawn apart: S–Sn from 2.56 to 3.15 Å, S–Sn from 2.56 to 3.19 Å and S–Sn from 2.56 to 3.26 Å. The sheet bends by 0.2 Å across the cell.", "largest_moments_μB": ["Nb 0.32", "S 0.16", "Sn 0.13", "S 0.06", "S 0.06"], "Bader_charges_e": ["Nb +1.60"], "one_electron_levels_in_the_gap_eV": {"HSE06": ["0.45: up, filled, 62% on S, 19% on Sn, 18% on Nb", "0.91: up, filled, 59% on S, 21% on Nb, 20% on Sn", "2.21: up, empty, 55% on S, 27% on Sn, 18% on Nb", "0.53: down, filled, 62% on S, 21% on Sn, 17% on Nb", "1.84: down, empty, 58% on S, 26% on Sn, 16% on Nb", "2.35: down, empty, 59% on S, 30% on Sn, 12% on Nb"], "r²SCAN+rVV10 with spin–orbit coupling": ["0.38: filled", "0.46: filled", "0.75: filled", "1.24: empty", "1.64: empty", "1.75: empty"]}, "charge_correction_eV": 2.47, "nearest_atoms": ["Nb 0.00 0.00 -1.37", "S -0.16 2.19 -1.99", "S 1.72 -1.51 -1.71", "S -1.92 -1.40 -1.49", "S -0.13 -0.38 1.25", "Sn 2.06 1.10 0.02", "Sn -2.17 0.96 0.27", "Sn -0.17 -2.63 0.21"]}, {"charge": 1, "method": "HSE06", "net_spin_μB": 0, "structure": "One Nb lies 1.26 Å from the sheet's middle plane, in line with a site of S on the sheet's far side along the normal, with 4 S at 2.30, 2.37 (×2) and 2.67 Å and 3 Sn at 2.73 (×2) and 3.13 Å. Of the host's atoms, these have drawn apart: S–Sn from 2.56 to 3.11 Å (×2) and S–Sn from 2.56 to 3.21 Å (×2). The sheet bends by 0.2 Å across the cell.", "Bader_charges_e": ["Nb +1.60"], "one_electron_levels_in_the_gap_eV": {"HSE06": ["0.70: filled, 66% on S, 19% on Sn, 16% on Nb", "0.91: filled, 60% on S, 24% on Sn, 16% on Nb", "2.34: empty, 55% on S, 26% on Sn, 19% on Nb"], "r²SCAN+rVV10 with spin–orbit coupling": ["0.61 (×2): filled", "0.82 (×2): filled", "1.78 (×2): empty"]}, "charge_correction_eV": 0.64, "nearest_atoms": ["Nb 0.00 0.00 -1.26", "S 1.88 -1.09 -2.01", "S -2.23 -0.78 -1.52", "S -0.44 2.32 -1.52", "S -0.47 0.27 1.35", "Sn 1.94 1.26 0.17", "Sn -0.12 -2.31 0.18", "Sn -2.34 1.35 0.32"]}, {"charge": 0, "method": "HSE06", "net_spin_μB": 1, "structure": "One Nb lies 1.15 Å from the sheet's middle plane, in line with a site of S on the sheet's far side along the normal, with 4 S at 2.31, 2.49 (×2) and 2.58 Å and 3 Sn at 2.68 (×2) and 3.08 Å. Of the host's atoms, these have drawn apart: S–Sn from 2.56 to 3.21 Å, S–Sn from 2.56 to 3.22 Å and S–Sn from 2.56 to 3.27 Å (×2).", "largest_moments_μB": ["Nb 0.69"], "Bader_charges_e": ["Nb +1.51"], "one_electron_levels_in_the_gap_eV": {"HSE06": ["0.87: up, filled, 64% on S, 24% on Sn, 12% on Nb", "0.93: up, filled, 67% on S, 20% on Sn, 13% on Nb", "1.42: up, filled, 47% on Nb, 41% on S, 12% on Sn", "0.98 (×2): down, filled, 65% on S, 23% on Sn, 11% on Nb"], "r²SCAN+rVV10 with spin–orbit coupling": ["0.84 (×2): filled", "0.88: filled", "0.91: filled", "1.43: filled"]}, "nearest_atoms": ["Nb 0.00 0.00 -1.22", "S 1.88 -1.09 -2.00", "S -2.39 -0.59 -1.63", "S -0.68 2.36 -1.63", "S -0.53 0.31 1.28", "Sn -0.22 -2.33 0.09", "Sn 1.91 1.35 0.10", "Sn -2.39 1.38 0.14"]}, {"charge": -1, "method": "HSE06", "net_spin_μB": 0, "structure": "One Nb lies 1.11 Å from the sheet's middle plane, in line with a site of S on the sheet's far side along the normal, with 4 S at 2.32, 2.39, 2.41 and 2.63 Å and 3 Sn at 2.70 (×2) and 3.06 Å. Of the host's atoms, these have drawn apart: S–Sn from 2.56 to 3.24 Å (×2), S–Sn from 2.56 to 3.28 Å and S–Sn from 2.56 to 3.29 Å.", "Bader_charges_e": ["Nb +1.52"], "one_electron_levels_in_the_gap_eV": {"HSE06": ["1.00: filled, 67% on S, 21% on Sn, 11% on Nb", "1.05: filled, 63% on S, 26% on Sn, 11% on Nb", "2.03: filled, 51% on S, 25% on Nb, 24% on Sn"], "r²SCAN+rVV10 with spin–orbit coupling": ["0.84 (×2): filled", "0.97 (×2): filled", "1.70 (×2): filled"]}, "charge_correction_eV": 0.55, "nearest_atoms": ["Nb 0.00 0.00 -1.11", "S 1.88 -1.08 -1.94", "S -0.63 2.26 -1.59", "S -2.29 -0.60 -1.57", "S -0.52 0.29 1.46", "Sn 1.93 1.31 0.25", "Sn -0.17 -2.33 0.24", "Sn -2.36 1.36 0.28"], "next_states_found": [{"higher_by_eV": {"HSE06": 0.14}, "net_spin_μB": 0, "structure": "One Nb lies 1.10 Å from the sheet's middle plane, in line with a site of S on the sheet's far side along the normal, with 4 S at 2.35, 2.37 (×2) and 2.78 Å and 3 Sn at 2.76 Å. Of the host's atoms, these have drawn apart: S–Sn from 2.56 to 3.07 Å, S–Sn from 2.56 to 3.08 Å, S–Sn from 2.56 to 3.12 Å, S–Sn from 2.56 to 3.13 Å and S–Sn from 2.56 to 3.28 Å (×2)."}]}], "the_same_neutral_atoms_as_another_defect": {"lower_by_eV": {"HSE06": 1.89, "r²SCAN+rVV10": 1.98}, "method": "HSE06", "net_spin_μB": 3, "structure": "One Sn lies 1.56 Å beyond the sheet's outer plane of atoms, in line with a site of Sn along the normal, with 3 S at 2.64 Å and 1 Nb at 3.05 Å. One Nb lies on a site of Sn, with 6 S at 2.49 (×3) and 2.58 (×3) Å and 1 Sn at 3.05 Å."}, "run_times": ["r²SCAN+rVV10 single point in our DFT code (36 atoms): 12 s on 4 vCPUs (AMD EPYC).", "r²SCAN+rVV10 rough relaxations of the search, up to eight in turn, in our DFT code, 15 runs (37 atoms): 109 to 2,036 s each on 4 vCPUs (AMD EPYC 9755).", "relaxations with a learned potential, and not DFT (37 atoms): 7 s on one shared H100.", "r²SCAN+rVV10 single point in our DFT code, 6 runs (108 to 109 atoms): 27 to 275 s each on 16 vCPUs (AMD EPYC, AMD EPYC 9755).", "r²SCAN+rVV10 relaxation in our DFT code, 9 runs (109 atoms): 187 to 355 s each on 16 vCPUs (AMD EPYC 9755).", "HSE06 single point in our DFT code (108 atoms): 14 s on one H100.", "HSE06 relaxation in our DFT code, 14 runs (109 atoms): 12 to 31 s each on one H100.", "r²SCAN+rVV10 search for a lower electronic state in our DFT code, 6 runs (109 atoms): 262 to 511 s each on 16 vCPUs (AMD EPYC 9755).", "HSE06 search for a lower electronic state in our DFT code, 5 runs (109 atoms): 27 to 58 s each on one H100.", "screened hybrid single point in our DFT code (108 atoms): 26 s on one H200.", "screened hybrid single point with a search for a lower electronic state in our DFT code, 4 runs (109 atoms): 38 to 96 s each on one H100.", "rev-vdW-DF2 single point in our DFT code (108 atoms): 23 s on 16 vCPUs (AMD EPYC).", "rev-vdW-DF2 relaxation with a search for a lower electronic state in our DFT code, 4 runs (109 atoms): 156 to 501 s each on 16 vCPUs (AMD EPYC 9755, Intel Xeon Platinum 8375C).", "r²SCAN+rVV10 spin–orbit single point in our DFT code (108 atoms): 13 s on one H200.", "r²SCAN+rVV10 spin–orbit single point with a search for a lower electronic state in our DFT code, 4 runs (109 atoms): 15 to 26 s each on one H100."]}